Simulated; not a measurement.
{"film": "amorphous Ga–Zn oxide (Ga:Zn = 2:1)", "defect": "one added H", "method": "Plane-wave PAW DFT in VASP 6.6.1, with the potentials In_d, Ga_d_GW, Zn, O and H, at 450 eV, in a periodic amorphous cell of about 72 metal atoms, made self-consistent at the one k-point (¼, ¼, ¼). Each run begins with a rough one in PBEsol, which in a charged cell gives a BRMIX warning, as it starts from neutral atoms. Every run is a single point at a structure that r²SCAN relaxed in our DFT code, in a cell that a learned potential had quenched. A defect's structure is a minimum from a search about one site. It needn't be the lowest there, nor its charge the stable one. The cell has one defect for about 100 O, and a uniform background cancels any charge. Its O are matched to the perfect film's by the least movement, which also names any vacant site, and a distance from the defect is from the nearest of that site and its H. r²SCAN and LAK are meta-GGAs, and HSE06 is a screened hybrid. A quadrupole coupling, as NMR sees it, is C_Q = eQV_zz/h, where V_zz is the largest principal value in size of the electric field gradient at the nucleus, with the atoms at rest and no spin. η is that tensor's asymmetry, from 0 to 1, and near 1 the sign of C_Q means little. Q is 2.85783 for ²H, −25.58 for ¹⁷O, 772 for ¹¹⁵In, 107 for ⁷¹Ga and 122 for ⁶⁷Zn, in mb (Pyykkö, Mol. Phys. 116, 1328, 2018), the last good to 8%. The cores are frozen, so their polarisation is left out. The atoms described are any H, any hydroxyl's O, the nearest metal to any H on metal and, where electrons are trapped, the nearby metal or pair of metals whose spheres gain most s electrons in r²SCAN. Beside an H, those must also match the metals that hold the electrons in our DFT code. If that leaves no O or no metal, the most changed one is added, which is that within 4 Å whose 1s level the defect moves most, up or down. In, Ga and Zn count as bonded to O within 2.65, 2.35 and 2.5 Å, and to H within 2.45, 2.2 and 2.25, and H to O within 1.3.", "film's_making": "The film is modelled by 8 cubic, periodic and stoichiometric cells of 168 atoms, with no surface and no hydrogen of their own. A learned potential cooled each from a melt, at 10 K/ps from 1,900 to 700 K, at no pressure. r²SCAN relaxed the cells to zero pressure, though a cube keeps a shear stress of about 1 GPa, and aged them: it put a vacancy (neutral, and +2) or a proton at each O, or a hydride beside each metal atom, relaxed, undid that and relaxed again, and kept any form that was over 0.04 eV lower with no O–O or metal–metal bond. A wider search can still find lower ones. A sputtered or ALD film isn't made so, and its structure may differ.", "known_errors": "Against PySCF's r²SCAN with all electrons in 11 small molecules, the gradients at In, Ga and Zn were on average 10 to 12% too small with the usual potentials, and 2 to 4% with semicore ones, which free the next s and p shells. With either they were about 4% too small at O, and 3% too large at H. In four cells of amorphous InGaZnO₄, semicore potentials raised In's by 10%, Ga's by 9% and Zn's by 4%. No value here is corrected for that. In five defects' cells with the usual potentials, a cutoff of 600 eV or four k-points moved an element's in r²SCAN by under 1% on average. No larger cell was tried, and no second code has repeated a film.", "lab_check": "Against seven measured couplings of Zn, Ga and O in crystalline oxides and hydroxides, r²SCAN's median miss was 20%, which misses our bar of 15%, LAK's 20% and HSE06's 18%. r²SCAN's were 20 to 26% too small at three Ga, 43% at the one Zn, and up to 17% too large at three O. With semicore potentials, which we tried afterwards, its median miss was 18%. We found none at In or H, or in a film.", "series": "Quadrupole couplings: added H atoms in amorphous Ga–Zn oxide (Ga:Zn = 2:1)", "cell": {"name": "cell 5, site 133", "atoms_with_no_defect": "Ga48 Zn24 O96", "side_Å": 12.79, "film's_density_g/cm³": 5.08}, "charge": "−1", "hydrogen_is": "H on metal", "atoms_within_4_Å_of_the_defect_or_described_below,_by_their_numbers_in_this_cell,_xyz_in_Å": "H 168: 0.00 0.00 0.00; Ga 5: 0.91 0.15 1.28; Ga 47: -0.52 -2.60 0.54; O 120: 1.23 -2.43 -0.02; O 159: -1.93 -1.60 1.10; O 79: 0.65 1.95 1.88; Zn 63: 0.84 -1.82 -1.98; O 129: 2.68 0.36 0.85; O 134: 0.47 -0.98 2.67; Zn 49: -2.65 -1.16 -0.63; O 128: -1.16 -2.45 -1.29; Ga 25: 0.20 2.99 0.42; O 95: -1.48 2.69 -0.13; Zn 60: -1.57 -0.60 2.72; O 133: 1.55 2.67 -0.84; O 151: 0.10 -0.62 -3.30; Ga 18: -2.81 1.80 0.78; O 121: -3.34 0.62 -0.54; O 110: -2.34 1.18 2.41; O 142: -0.62 2.10 -2.92; O 126: 2.75 -0.91 -2.25; Ga 23: 2.99 2.11 0.29; Zn 59: 3.65 -0.39 -0.66", "about_this_form": ["This form came from a search for H on metal, which usually isn't the lowest at this charge: in r²SCAN a hydroxyl beside a metal–metal bond is often lower.", "The film doesn't go back once this defect is undone, so its changes include a lasting rearrangement."], "nuclei": [{"nucleus": "²H of atom 168", "is": "an H on metal", "neighbours_(and_how_many_O_each_metal_has)": "Ga at 1.57 Å (3 O); nearest O at 2.73 and 2.74 Å", "C_Q_MHz": {"r²SCAN": 0.07, "LAK": 0.073, "HSE06": 0.071}, "η": {"r²SCAN": 0.07, "LAK": 0.08, "HSE06": 0.07}}, {"nucleus": "¹⁷O of atom 159", "is": "the most changed O within 4 Å", "neighbours_(and_how_many_O_each_metal_has)": "Ga at 1.82 Å (4 O), Zn at 1.92 Å (4 O), Zn at 1.94 Å (5 O)", "from_the_defect_Å": 2.74, "in_the_perfect_film": "Ga at 1.86 Å (4 O), Ga at 1.90 Å (4 O), Zn at 1.99 Å (4 O)", "moved_from_there_Å": 1.47, "in_the_perfect_film_in_r²SCAN": {"C_Q_MHz": 3.38, "η": 0.49}, "C_Q_MHz": {"r²SCAN": 3.91, "LAK": 3.66, "HSE06": 4.03}, "η": {"r²SCAN": 0.53, "LAK": 0.6, "HSE06": 0.53}}, {"nucleus": "⁷¹Ga of atom 5", "is": "the nearest metal to an H on metal", "neighbours": "O at 1.84, 1.85 and 1.91 Å; H at 1.57 Å; nearest metal Zn at 2.96 Å", "from_the_defect_Å": 1.57, "in_the_perfect_film": "O at 1.80, 1.84, 1.89 and 1.90 Å; nearest metal Zn at 2.89 Å", "moved_from_there_Å": 0.28, "in_the_perfect_film_in_r²SCAN": {"C_Q_MHz": 22.6, "η": 0.9}, "C_Q_MHz": {"r²SCAN": 22.3, "LAK": 22.2, "HSE06": 22.8}, "η": {"r²SCAN": 0.49, "LAK": 0.49, "HSE06": 0.47}}], "other_atoms_within_4_Å": {"columns": "the atom (and its neighbours), its distance from the defect in Å, C_Q in MHz in the perfect film in r²SCAN, the same here in r²SCAN, LAK and HSE06, and η here in r²SCAN", "rows": ["Ga 47 (4 O) 2.70 -7.6 30.5 30.7 31.6 0.88", "O 120 (Ga2Zn) 2.73 5.15 4.85 4.55 5.03 0.53", "O 79 (Ga3) 2.78 4.32 4.22 4.04 4.32 0.33", "Zn 63 (5 O, was 4 O) 2.81 21.8 27.1 27.7 27.3 0.69", "O 129 (Ga2Zn) 2.83 4.55 3.60 3.31 3.77 0.55", "O 134 (Ga2Zn) 2.88 4.46 -3.41 -3.26 -3.56 0.67", "Zn 49 (4 O) 2.96 34.1 27.3 27.7 27.5 0.24", "O 128 (Ga2Zn2, was Ga2Zn) 3.00 -4.35 -2.06 -1.92 -2.21 0.47", "Ga 25 (4 O) 3.03 -15.9 12.4 12.6 12.9 0.90", "O 95 (Ga2Zn) 3.08 5.28 5.29 4.91 5.46 0.70", "Zn 60 (5 O, was 4 O) 3.20 23.8 9.5 9.6 9.6 0.90", "O 133 (Ga3) 3.20 6.27 6.03 5.63 6.24 0.61", "O 151 (GaZn2) 3.36 6.41 5.18 4.91 5.33 0.70", "Ga 18 (4 O) 3.43 -16.2 -14.9 -14.9 -15.6 0.54", "O 121 (Ga2Zn) 3.44 5.77 5.60 5.17 5.79 0.33", "O 110 (Ga2Zn) 3.56 4.89 4.56 4.18 4.73 0.47", "O 142 (Ga2Zn2) 3.65 3.63 3.45 -3.24 3.54 0.97", "O 126 (GaZn3) 3.66 1.29 -2.21 -2.17 -2.31 0.27", "Ga 23 (4 O) 3.67 -12.5 -15.6 -15.8 -16.2 0.67", "Zn 59 (4 O) 3.73 22.8 23.1 23.6 23.4 0.25"]}, "run_times": ["r²SCAN ground state, with core levels and field gradients, in VASP, 2 runs (168 to 169 atoms): 557 to 681 s each on 16 vCPUs (AMD EPYC).", "LAK ground state, with core levels and field gradients, in VASP (169 atoms): 845 s on 16 vCPUs (Intel Xeon).", "HSE06 ground state, with core levels and field gradients, in VASP (169 atoms): 3,532 s on 16 vCPUs (AMD EPYC)."]}